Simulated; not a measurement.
{"formula": "Ca2BiGaO6", "space_group": "P2_1/c", "property": "point defect", "of": {"defect": "W on Bi's site"}, "method": {"name": "r²SCAN supercell at one k-point, searched from several starting structures in PBEsol, relaxed in VASP, given its energies by single points in our DFT code, corrected for its size, and set against HSE06's band edges", "program": "VASP 6.6.1 for the supercells' structures, with our DFT code for their energies, our DFT code for the band edges and the permittivity, and pydefect 0.10.1 for the correction", "known_error": "Twenty donors' levels were 0.15 eV from measured ones on average, but the seven deeper than 0.1 eV were 0.4 off and the worst 1.4; formation energies were 0.5 eV off for Schottky and Frenkel pairs, nearly all in halides, and a like calculation of neutral oxygen vacancies was 0.8 eV off. All those tests but the oxygen vacancies' had VASP's energies for the supercells, and not our DFT code's. The cells weren't relaxed again in our DFT code, which would usually change the energies only slightly."}, "notes": ["Charges from +1 to −1 were calculated, in a supercell of 80 atoms whose images lie 11.0 Å apart. There, at one mean-value k-point, away from Γ, VASP relaxed nine defect structures with PBEsol, and then, with r²SCAN, the best at each charge that the defect held. A relaxation stops, often at its first step in the second functional, once it is predicted to gain under 4 meV more in the first or 8 meV in the second, and that gain is counted. One that runs out of steps may have up to 50 meV left. The size correction (after Kumagai and Oba) uses a static permittivity of 17 to 24 by axis.", "Only the nearest neighbours are listed, so longer bonds may be left out. In such a compound of Bi, HSE06's gap may be too wide as well as too narrow, and the levels' depths err with it. The edges' error also passes into the formation energies of charged states, and of those with a shallow or localised carrier.", "Spin–orbit coupling is left out, though it is strong in the 5d shell of W, so any level or spin that involves that shell is less sure.", "The remaining notes are on the crystal's structure and ground state.", "The gap in r²SCAN is typically 20 to 30% too narrow, by our tests."], "caution": "Some of these results are doubtful; see the notes after them.", "values": {"host_band_gap_eV": 2.75, "stable_charges": [1, 0], "further_charges_may_be_stable": true, "transition_levels": [{"charges": "+1/0", "above_valence_band_eV": 2.72, "below_conduction_band_eV": 0.02, "kind": "shallow donor"}], "formation_energy_with_fermi_level_at_valence_band_top_eV": {"+1": -1.82, "0": 0.9}, "formation_energy_with_fermi_level_in_mid_gap_eV": -0.45, "growth_for_these_energies": {"chemical_potentials_from_elements_at_0_K_eV": {"W": -9.86, "Bi": -2.96}, "in_equilibrium_with": ["the phases into which the crystal would decompose, in its place", "solid Ca₄Bi₂O₉ (structure by analogy)", "solid Ca₂Bi₂O₇ (structure by analogy)", "solid CaGa₂O₄ from the Materials Project", "solid Bi₂Ga₄O₉ from the Materials Project", "solid CaWO₄ from the Materials Project"]}}, "structure": {"cell": {"a": 5.487, "b": 5.65, "c": 9.539, "beta": 124.71}, "sites": [["Ca", "4e", 0.2663, 0.0554, 0.7512], ["Bi", "2a", 0, 0, 0], ["Ga", "2d", 0.5, 0, 0.5], ["O", "4e", 0.1553, 0.0369, 0.2575], ["O", "4e", 0.2585, 0.6955, 0.0529], ["O", "4e", 0.3626, 0.2083, 0.0536]], "relaxed_in": "r²SCAN", "starting_structure": "a calculated one from the Alexandria database"}, "ground_state": {"method": "r²SCAN", "program": "our DFT code", "energy_above_hull_meV_per_atom": 8, "magnetic_order": "none"}, "notes_on_the_results": {"notes": ["Aligned by the mean electrostatic potential, HSE06's valence-band top lies 0.78 eV below r²SCAN's, and its conduction-band bottom 0.08 eV above r²SCAN's, whose gap is 1.89 eV with the supercell's settings. These values leave out spin–orbit coupling, which widens the ground state's gap by 0.02 eV. Unless it is said below, a deep level stays put while those edges move, so its depth changes by that edge's shift.", "The formation energies and levels are from single points in our DFT code with r²SCAN, at the same k-point, on the structures that VASP relaxed: the perfect cell's and the defect's at a charge of +1. The elements' energies are our DFT code's too, as the chemical potentials are. The structures, the spins, the orbitals that decide which states count and the band masses are VASP's. So are r²SCAN's own gap and band edges above.", "The level (+1/0) is shallow: no deeper state of its electron was found by a search that began in PBEsol, and a hydrogen-like model with a calculated band mass of 0.62 free-electron masses binds it by roughly 0.023 eV.", "At a charge of +1, it has 6 O at 1.94 Å, where Bi had 6 O at 2.10 Å.", "By these energies the crystal can't form from O₂ at 1000 K and 1 bar (−1.10 eV for O), so, of the growths that its competing phases allow, the one that needs the least of that gas is taken, whether or not it is the best. These energies put the crystal 8 meV per atom above its competing phases of other formulas, which is within the functional's error, so it is taken as level with them, which narrows the chemical potentials' range or fixes them.", "Where W has a partly filled d or f shell, its levels are less sure, since r²SCAN misplaces such a shell. At a charge of −1 the extra electrons spread widely from each of the search's usual starting structures that settled in PBEsol, whose conduction band lies too low. So three distorted starting structures were relaxed again at a k-point where that band lies 0.27 eV higher. None gave a settled structure with those electrons localised in the gap. A DX centre isn't ruled out.", "With the Fermi level less than 1.82 eV above the valence-band top its energy is below zero, so it would form until it had pushed the Fermi level back."]}, "run_times": {"this_property": ["Our DFT code, r²SCAN single point (20 atoms, 36 k-points): 17 s on 4 vCPUs (Intel Xeon).", "Our DFT code, HSE06 single point with band energies (20 atoms, 40 k-points, bands at 3 k-points): 2.1 min on 16 vCPUs (Intel Xeon).", "Our DFT code, r²SCAN single point with band energies (20 atoms, 72 k-points, bands at 4 k-points): 31 s on 4 vCPUs (Intel Xeon).", "Our DFT code, r²SCAN DFPT Γ-point phonons, permittivity and Born charges with their ground state (20 atoms, 75 k-points, further k-points of its own for the field's response): 2.8 min on 16 vCPUs (Intel Xeon).", "pydefect, finite-size charge corrections, 8 runs: 2 s each on 4 vCPUs (AMD EPYC), summing to 16 s.", "Our DFT code, r²SCAN single point, 2 runs (80 atoms, 1 k-point): 22 s (charged cell) and 26 s on 4 vCPUs (Intel Xeon).", "Its runs, timed or not, include those on the perfect crystal, and any on an element, but not those behind its hull of competing phases."]}}